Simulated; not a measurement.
{"formula": "K3YSb2O6", "space_group": "P-3m1", "property": "orbital make-up of the electronic states", "method": {"name": "r²SCAN, with Löwdin's projections of the states", "program": "our DFT code", "known_error": "In our tests on 61 crystals, our DFT code and VASP agreed within 0.05 eV on a centre and 1 point on a share nine times in ten, but another choice of orbitals often changes a share by 10 to 60% of itself, and typically moves a centre by 0.1 eV, or by 0.3 for an early metal's d and 0.7 for a metal's p."}, "notes": ["Our DFT code projects the states on free atoms' orbitals, made orthogonal by Löwdin's method, and our own script averages over energy, so counts and shares are approximate.", "A shell's centre is the mean energy of the middle 80% of its filled states, over all its element's atoms, and its marks are the means around their 10% and 90% points. Its count includes its share of the bonds, so a formally empty shell has one too.", "What a shell has below the lowest energy that is counted, as in the 2s bands of N, O and F, is left out, so its count can be short.", "Energies are from the valence-band top, and states are counted down to −12 eV, or −17 for K 3p and Sb 5s. A shell may have gaps between its marks, so its centre is a mean and needn't be a level. Weight in a distant band can pull a mark far out, and the centre too.", "The shares of the highest filled and the lowest empty state are means over any states that are degenerate with them. Those within 0.3 eV can differ, since a flatter band nearby can outweigh that state.", "The rest of the states lies in shells that aren't named, such as most elements' outer s, or in no orbital, as between the atoms. Most metals' empty p shells aren't projected on, so their neighbours' counts and shares take in part of that weight.", "The d shell of Y is wide enough to take in part of the neighbours' states, so its weight in the filled states can be too high.", "These states are calculated without spin–orbit coupling, which would split Sb 5p.", "The remaining notes are on the crystal's structure and ground state.", "The gap in r²SCAN is typically 20 to 30% too narrow, by our tests."], "structure": {"cell": {"a": 6.045, "c": 7.094}, "sites": [["K", "1a", 0, 0, 0], ["K", "2d", "1/3", "2/3", 0.3549], ["Y", "1b", 0, 0, 0.5], ["Sb", "2d", "1/3", "2/3", 0.8236], ["O", "6i", 0.1726, 0.8274, 0.6902]], "relaxed_in": "r²SCAN", "starting_structure": "a calculated one from the Alexandria database"}, "values": {"filled_shells": {"K 3p": {"electrons_per_atom": 6.0, "centre_eV": -12.4, "lower_mark_eV": -12.5, "upper_mark_eV": -12.3}, "Y 4d": {"electrons_per_atom": 1.2, "centre_eV": -2.63, "lower_mark_eV": -4.7, "upper_mark_eV": -1.0}, "Sb 5s": {"electrons_per_atom": 1.3, "centre_eV": -6.32, "lower_mark_eV": -7.7, "upper_mark_eV": -0.5}, "Sb 5p": {"electrons_per_atom": 1.8, "centre_eV": -3.05, "lower_mark_eV": -4.1, "upper_mark_eV": -0.6}, "O 2p": {"electrons_per_atom": 5.1, "centre_eV": -2.04, "lower_mark_eV": -4.4, "upper_mark_eV": -0.8}}, "shares_within_0.3_eV_of_the_valence_band_top_percent": {"O 2p": 61, "Sb 5p": 17, "Sb 5s": 15, "Y 4d": 1, "the rest": 5}, "shares_within_0.3_eV_of_the_conduction_band_bottom_percent": {"Sb 5p": 46, "O 2p": 18, "Y 4d": 2, "Sb 5s": 1, "the rest": 34}, "shares_of_the_highest_filled_state_percent": {"O 2p": 55, "Sb 5p": 21, "Sb 5s": 19, "the rest": 5}, "shares_of_the_lowest_empty_state_percent": {"Sb 5p": 44, "O 2p": 16, "Y 4d": 2, "the rest": 38}}, "ground_state": {"method": "r²SCAN", "program": "our DFT code", "energy_above_hull_meV_per_atom": 0, "magnetic_order": "none"}, "notes_on_the_results": {"notes": ["The highest energy at which K 3p holds most of the states is −12.25 eV, and the next band begins 4.35 eV above that."]}, "run_times": {"this_property": ["Our DFT code, r²SCAN single point with density of states (12 atoms, 100 k-points, 968-point k-mesh for the density of states): 22 s on 16 vCPUs (Intel Xeon)."]}}